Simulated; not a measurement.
{"formula": "Ba3Hf2O7", "space_group": "I4/mmm", "property": "point defect", "of": {"defect": "O vacancy", "site": ["O", "2b", 0, 0, 0.5]}, "method": {"name": "DD-RSH-CAM supercell at one k-point, with the atoms held where r²SCAN left them after a search in PBEsol, and corrected for its size", "program": "VASP 6.6.1, with our DFT code for the band gap and the permittivities, and pydefect 0.10.1 for the correction", "known_error": "Seven anion vacancies' levels were 0.2 eV from measured ones on average."}, "notes": ["The remaining notes are on the crystal's structure and ground state.", "The gap in r²SCAN is typically 20 to 30% too narrow, by our tests."], "caution": "Some of these results are doubtful; see the notes after them.", "structure": {"cell": {"a": 4.174, "c": 21.815}, "sites": [["Ba", "2a", 0, 0, 0], ["Ba", "4e", 0, 0, 0.1861], ["Hf", "4e", 0, 0, 0.4032], ["O", "2b", 0, 0, 0.5], ["O", "4e", 0, 0, 0.3078], ["O", "8g", 0, 0.5, 0.0958]], "relaxed_in": "r²SCAN", "starting_structure": "a calculated one from the Materials Project"}, "values": {"host_band_gap_eV": 6.41, "stable_charges": [2, 1, 0], "further_charges_may_be_stable": true, "transition_levels": [{"charges": "+2/+1", "above_valence_band_eV": 4.11, "below_conduction_band_eV": 2.3}, {"charges": "+1/0", "above_valence_band_eV": 5.17, "below_conduction_band_eV": 1.24}]}, "ground_state": {"method": "r²SCAN", "program": "our DFT code", "energy_above_hull_meV_per_atom": 0, "magnetic_order": "none"}, "notes_on_the_results": {"notes": ["Charges from +2 to 0 were calculated, in a supercell of 108 atoms whose images lie 12.5 Å apart. There, at one mean-value k-point, away from Γ, VASP relaxed eight defect structures with PBEsol, and then, with r²SCAN, the best at each charge that the defect held. A relaxation stops, often at its first step in the second functional, once it is predicted to gain under 4 meV more in the first or 8 meV in the second, and that gain is counted. One that runs out of steps may have up to 50 meV left. The size correction (after Kumagai and Oba) uses a static permittivity of 22 to 34 by axis. Of three sites it is on the one that is lowest at a charge of +2, by 0.14 and 0.48 eV in PBEsol. Its other charges were started only there, and on another site its levels may differ.", "VASP then ran DD-RSH-CAM on three of the defect's structures and on the perfect cell, with the atoms held. Those are the states that were stable in r²SCAN or might become so, and the hybrid hasn't tested any other charge. The valence-band top is the perfect cell's highest level, moved by r²SCAN's step from its k-point to the true top, and the gap of 6.4 eV is DD-RSH-CAM's by our DFT code. These values leave out spin–orbit coupling, which narrows the ground state's gap by 0.04 eV. DD-RSH-CAM's share of exact exchange falls from 100% at short range to 24% at long range, which is the inverse of the crystal's electronic permittivity, and is half way between at 0.3 Å. Where a band edge is made of d levels whose shell isn't full, DD-RSH-CAM's gap can be far too wide: by 1 to 3 eV in the monoxides from MnO to NiO (Liu et al., 2020, J. Phys.: Condens. Matter 32, 015502). In our tests it is 0.7 eV too wide in TiO₂, whose shell is empty, and in LiCoO₂, whose cobalt has no moment, it is 6.5 eV where HSE06 gives 4.2.", "As the Fermi level rises through the gap, the defect's charge goes from +2 to +1, then 0. (+2/+1) lies 4.11 eV above the valence-band top and 2.30 eV below the conduction-band bottom. (+1/0) lies 5.17 eV above the valence-band top and 1.24 eV below the conduction-band bottom. No negative state was found to be stable in the gap.", "Counting from the valence-band top, the study from r²SCAN's energies, in HSE06's gap of 5.2 eV, has (+2/+1) at 3.31 eV; (+1/0) at 4.34 eV. That puts (+2/+1) 1.87 eV and (+1/0) 0.85 eV below HSE06's conduction-band bottom.", "At a charge of +2, its 2 nearest Hf (at first 2.11 Å away) move about 0.2 Å outwards. At a charge of +1, with one unpaired electron and 44% of the atoms' spin on two Hf, its 2 nearest Hf (at first 2.11 Å away) move about 0.15 Å outwards. At a charge of 0, its 2 nearest Hf (at first 2.11 Å away) move about 0.05 Å outwards.", "No run was made at a negative charge, since the search stops where PBEsol shows no level of the defect's own for more electrons, so such a state isn't ruled out."]}, "run_times": {"this_property": ["Our DFT code, r²SCAN DFPT permittivity and Born charges with their ground state (12 atoms, 64 k-points, further k-points of its own for the field's response): 9 s on 16 vCPUs (AMD EPYC).", "Our DFT code, RPA@r²SCAN dielectric matrix at one q-point with its ground state (12 atoms, 9 k-points, 793 empty bands, 150 eV screening cutoff): 16 s on 16 vCPUs (AMD EPYC).", "Our DFT code, DD-RSH-CAM single point (12 atoms, 25 k-points): 14 s on 16 vCPUs (AMD EPYC).", "Our DFT code, DD-RSH-CAM's screened stand-in single point with band energies (12 atoms, 25 k-points, bands at 5 k-points): 32 s on 16 vCPUs (AMD EPYC).", "Our DFT code, r²SCAN single point (12 atoms, 64 k-points): 14 s on 4 vCPUs (AMD EPYC 7R43).", "Our DFT code, HSE06 single point with band energies (12 atoms, 25 k-points, bands at 5 k-points): 24 s on 16 vCPUs (AMD EPYC).", "Our DFT code, r²SCAN single point with band energies (12 atoms, 147 k-points, bands at 4 k-points): 14 s on 4 vCPUs (Intel Xeon Platinum 8488C).", "Our DFT code, r²SCAN DFPT Γ-point phonons, permittivity and Born charges with their ground state (12 atoms, 64 k-points, further k-points of its own for the field's response): 27 s on 16 vCPUs (Intel Xeon).", "pydefect, finite-size charge corrections, 9 runs: 2 to 4 s each on 4 vCPUs (Intel Xeon), summing to 25 s.", "Its runs, timed or not, include those on the perfect crystal, and the semilocal search for the defect's structures."]}}